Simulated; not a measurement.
{"formula": "K3Na(SO4)2", "space_group": "P-3m1", "property": "Seebeck coefficient against doping and temperature", "of": {"carriers": "holes"}, "method": {"name": "Boltzmann equation at a constant relaxation time, on HSE06's bands with spin–orbit coupling, as our own script fitted them to its levels and r²SCAN's", "program": "The DFT code and BoltzTraP2 26.3.1", "known_error": "In our only tests with gaps over 1 eV in r²SCAN, on three oxides and TiCoSb, whose gaps reach 2.2 eV, it fell short of all 14 measured coefficients, typically by a third."}, "notes": ["BoltzTraP2 interpolated the bands from 49 k-points that symmetry leaves distinct, and misses further points near the edges by about 2 meV.", "Each mass is that of one parabolic band with as many holes and the same conductivity or Seebeck coefficient.", "The values without an axis are for grains of all orientations side by side.", "While one sign of carrier conducts, the coefficient depends on how the relaxation time changes with energy, and not on its length. The second set of values has scattering in proportion to the density of states, which in doped crystals missed measurements by more, nearly always falling short, and sometimes had the wrong sign.", "Doping only moves the Fermi level in the static crystal's bands, which is crude at 10²¹ per cm³. Phonon drag and polarons are left out, and whether the crystal can be so doped or so heated isn't calculated.", "The remaining notes are on the crystal's structure and ground state.", "The gap in r²SCAN is typically 20 to 30% too narrow, by our tests."], "caution": "Some of these results are doubtful; see the notes after them.", "values": {"net_doping_per_cm3": [1e+18, 1e+19, 1e+20, 1e+21], "seebeck_coefficient_microvolt_per_K": {"300 K": [814, 615, 416, 216], "600 K": [858, 660, 461, 262], "900 K": [887, 688, 490, 291]}, "seebeck_coefficient_with_scattering_by_density_of_states_microvolt_per_K": {"300 K": [806, 608, 410, 213], "600 K": [851, 653, 454, 255], "900 K": [881, 682, 484, 285]}, "seebeck_coefficient_by_axis_microvolt_per_K": {"a": {"300 K": [810, 612, 413, 213], "600 K": [862, 663, 465, 266], "900 K": [896, 697, 499, 301]}, "c": {"300 K": [818, 619, 420, 220], "600 K": [853, 655, 456, 256], "900 K": [874, 675, 477, 277]}}, "conductivity_over_relaxation_time_1e18_per_ohm_m_s": {"300 K": [0.0041, 0.041, 0.41, 4.0], "600 K": [0.0029, 0.029, 0.29, 2.8], "900 K": [0.0022, 0.022, 0.21, 2.1]}, "conductivity_over_relaxation_time_by_axis_1e18_per_ohm_m_s": {"a": {"300 K": [0.0035, 0.035, 0.35, 3.3], "600 K": [0.0024, 0.024, 0.24, 2.3], "900 K": [0.0019, 0.019, 0.19, 1.8]}, "c": {"300 K": [0.0054, 0.054, 0.54, 5.2], "600 K": [0.0038, 0.038, 0.37, 3.6], "900 K": [0.0027, 0.027, 0.27, 2.6]}}, "fermi_level_below_the_valence_band_top_eV": {"300 K": [-0.19, -0.14, -0.08, -0.01], "600 K": [-0.43, -0.32, -0.2, -0.07], "900 K": [-0.69, -0.51, -0.33, -0.15]}, "conductivity_mass_in_electron_masses": {"300 K": [6.8, 6.8, 6.8, 7.1], "600 K": [9.8, 9.8, 9.8, 10], "900 K": [13, 13, 13, 14]}, "seebeck_mass_in_electron_masses": {"300 K": [12, 12, 12, 11], "600 K": [8.4, 8.4, 8.4, 8.1], "900 K": [7.0, 7.0, 7.0, 6.8]}, "highest_power_factor_over_relaxation_time_1e10_W_per_m_K2_s": {"300 K": 18, "600 K": 19, "900 K": 18}, "doping_at_that_power_factor_per_cm3": {"300 K": 1e+21, "600 K": 1e+21, "900 K": 1e+21}, "seebeck_coefficient_at_that_power_factor_microvolt_per_K": {"300 K": 216, "600 K": 262, "900 K": 291}, "gap_of_these_bands_eV": 7.46}, "structure": {"cell": {"a": 5.661, "c": 7.289}, "sites": [["K", "1a", 0, 0, 0], ["K", "2d", "1/3", "2/3", 0.3257], ["Na", "1b", 0, 0, 0.5], ["S", "2d", "1/3", "2/3", 0.7682], ["O", "2d", "1/3", "2/3", 0.9689], ["O", "6i", 0.191, 0.809, 0.6961]], "relaxed_in": "r²SCAN", "starting_structure": "a measured one from the Crystallography Open Database"}, "ground_state": {"method": "r²SCAN", "program": "dft", "energy_above_hull_meV_per_atom": 0, "magnetic_order": "none"}, "notes_on_the_results": {"notes": ["The holes are so heavy that they may hop rather than move in bands, which the calculation assumes.", "The bands are r²SCAN's, corrected by a fit to HSE06's own levels at 49 k-points. Near the edges the fit misses a point that is left out of it by about 1 meV, on average.", "The bands have a gap of 7.46 eV, against a gap of 6.37 eV in r²SCAN with spin–orbit coupling.", "Within 0.3 eV of their top, the valence bands have maxima at A (one valley, shared by 2 bands), at A (one valley, 0.12 eV lower), at Γ (one valley, shared by 2 bands, 0.16 eV lower) and at Γ (one valley, 0.23 eV lower). Valleys with a barrier of under 15 meV between them count as one.", "The highest power factor is sought among the dopings of 10¹⁷ to 10²¹ per cm³ that give the coefficient the carriers' own sign, and leave the Fermi level within 0.5 eV of the gap. At 300, 600 and 900 K it is still rising at one of those limits."]}, "run_times": {"this_property": ["r²SCAN+SOC single point with band energies, 4 runs (14 atoms, 4×4×4 k-mesh): from 7 s (bands at 3 k-points) to 15 s (bands at 55 k-points) on 16 vCPUs (AMD EPYC), summing to 44 s.", "Gaussian-process model of a hybrid's correction to the bands, 3 runs: 1 s each on 4 vCPUs (AMD EPYC), summing to 3 s.", "HSE06+SOC single point with band energies, 2 runs (14 atoms, 18 k-points, light settings): 96 s (bands at 19 k-points) and 2.0 min (bands at 24 k-points) on 16 vCPUs (AMD EPYC).", "BoltzTraP2, band interpolation and Boltzmann transport (14 atoms, 7 bands, 49 irreducible k-points): 6 s on 4 vCPUs (AMD EPYC).", "BoltzTraP2, band interpolation and search for valleys (14 atoms, 7 bands, 49 irreducible k-points): 3 s on 4 vCPUs (AMD EPYC).", "Together these used 71 vCPU-minutes."]}}